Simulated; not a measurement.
{"material": "amorphous Ge₃₆Sb₁₈Si₁₅Se₃₁", "family": "infrared chalcogenide glasses", "design": {"base": "Ge", "second": "Se", "second_percent": 31, "third": "Si", "third_percent": 15, "fourth": "Sb", "fourth_percent": 18}, "nominal_atomic_percent": {"Ge": 36.0, "Sb": 18.0, "Se": 31.0, "Si": 15.0}, "method": "One cell of this glass, which learned potentials quenched from the melt and DFT then relaxed. One cell's values scatter about the glass's. The melts were cooled under a load, which was chosen to bring six trial glasses near their measured densities. So fast a quench leaves more disorder than a real glass has, and the composition may really crystallise or unmix. VASP then calculated the cells in r²SCAN+rVV10 at one k-point, without spin. A cell counts as relaxed if no force is over 0.15 eV/Å. A learned potential proposes how the ions follow a strain or a field, and directions in which it slides are pinned. That can leave one cell's modulus a fifth too high. The moduli are Voigt's averages, an upper bound. Neighbours are counted within 0.4 Å of the sum of their covalent radii but not across four-membered rings, and their means are over the atoms. The mean bond length averages each kind of bond's median. The formation energy is from the elements' crystals and molecules, whose runs had their own cutoff and k-meshes, with no correction. The electrons' responses are plain r²SCAN's. The spectrum is of independent electrons on a finer mesh, with the empty bands raised by HSE06's shift. Tauc's line is fitted where α is 100,000 to 400,000 per cm. The index is at 1550 nm, from that spectrum alone. The index leaves out the defects' absorption, below the Tauc gap or under 0.25 eV in r²SCAN. A nearly gapless cell's index can be a fifth from the others'.", "check_against_measurements": {"summary": "Against measurements on chalcogenide films and glasses, this method's mean error, and its root-mean-square error in a change, were: density 3% low and 4% (32 cases, and 1 with no value); Young's modulus 14% low and 20% (32 cases); index 7% high and 11% (18 cases); dielectric constant κ 4% high and 24% (8 cases, and 2 with no value); Tauc gap 22% low and 29% (27 cases). Over amorphous materials of all sorts, they were 1% high and 2% for 50 bond lengths, and 1% high and 13% for 53 coordination numbers. Between like materials the Tauc gap did no better than predicting no change. There were too few cases to judge dielectric constant κ. No formation energy or thermal conductivity was compared.", "properties": {"density": {"bar": "met", "least_change_taken_as_resolved": "10%"}, "Young's modulus": {"bar": "missed, with an error in a change of 20%, against a bar of 13% and 44% for predicting no change", "least_change_taken_as_resolved": "22%"}, "refractive index": {"bar": "missed, with an error in a change of 11%, against a bar of 3.5% and 22% for predicting no change", "least_change_taken_as_resolved": "13%"}, "mean bond length": {"bar": "missed, with an error in a change of 2.7% among films, against a bar of 2% and 22% for predicting no change", "least_change_taken_as_resolved": "4%"}, "mean coordination number": {"bar": "missed, with an error in a change of 13% (15% among films), against a bar of 10% and 69% for predicting no change", "least_change_taken_as_resolved": "17%"}}, "failed": {"Tauc gap, between like materials": "an error in a change of 29%, against a bar of 9% and 24% for predicting no change"}}, "atoms_in_the_cell": {"Ge": 36, "Sb": 18, "Se": 31, "Si": 15}, "density_g_per_cm3": 4.577, "youngs_modulus_gpa": 36.22, "mean_coordination": 3.22, "mean_bond_length_angstrom": 2.498, "formation_energy_ev_per_atom": -0.035, "static_dielectric_constant": 16.823, "refractive_index": 3.949, "tauc_gap_ev": 0.975, "bulk_modulus_gpa": 24.199, "shear_modulus_gpa": 14.482, "electronic_dielectric_constant": 12.549, "hse06_gap_between_levels_at_gamma_ev": 0.557, "failures": [], "structure_from_the_learned_potential": {"cubic_cell_side_angstrom": 14.024, "positions_angstrom": {"Ge": [[11.122, 9.546, 12.827], [1.41, 4.999, 1.054], [10.916, 11.435, 11.163], [13.408, 10.657, 7.854], [5.137, 5.223, 1.202], [10.497, 7.258, 12.362], [7.541, 6.874, 9.13], [4.749, 7.117, 11.994], [10.821, 5.753, 0.278], [7.48, 2.865, 10.135], [3.676, 2.982, 10.921], [8.488, 11.671, 3.922], [9.009, 11.222, 9.54], [8.326, 6.657, 11.448], [9.282, 1.215, 10.553], [6.882, 7.797, 13.004], [6.774, 3.796, 6.523], [13.769, 1.911, 10.599], [3.196, 8.189, 13.566], [11.936, 4.274, 12.631], [0.392, 4.494, 12.923], [7.257, 10.217, 13.134], [7.209, 13.942, 7.201], [9.456, 13.696, 8.56], [6.92, 5.166, 4.518], [0.983, 8.249, 12.598], [8.576, 1.286, 3.317], [13.097, 2.754, 7.238], [6.511, 9.962, 7.217], [8.845, 5.139, 1.686], [12.342, 7.133, 1.679], [7.431, 7.577, 4.95], [5.39, 9.963, 9.386], [3.957, 10.484, 12.969], [7.229, 1.648, 5.419], [2.298, 11.968, 13.959]], "Sb": [[2.813, 10.85, 9.418], [10.483, 1.938, 6.983], [4.675, 0.484, 8.045], [4.96, 1.457, 3.899], [12.259, 12.7, 9.084], [0.221, 12.147, 12.218], [8.901, 8.941, 7.828], [11.911, 5.979, 10.536], [9.407, 10.619, 0.543], [5.081, 4.585, 12.645], [4.859, 7.334, 9.305], [2.364, 13.412, 10.613], [6.738, 11.677, 10.938], [5.51, 1.089, 10.691], [10.461, 13.011, 13.325], [7.887, 4.201, 12.368], [11.541, 1.71, 12.019], [13.309, 9.268, 0.34]], "Se": [[7.04, 8.421, 2.648], [12.986, 3.951, 3.79], [10.791, 1.46, 2.424], [3.507, 4.234, 8.864], [11.944, 6.516, 6.49], [5.308, 8.45, 5.91], [7.479, 13.395, 2.435], [11.751, 10.212, 6.183], [7.7, 2.868, 1.511], [13.418, 8.895, 9.447], [5.609, 11.006, 0.599], [3.583, 0.023, 0.003], [9.301, 4.948, 3.996], [13.722, 0.139, 4.259], [1.45, 5.694, 6.197], [10.223, 4.169, 8.417], [3.397, 7.325, 3.467], [13.779, 3.842, 9.224], [1.642, 10.903, 7.093], [6.64, 11.987, 5.814], [0.851, 1.068, 7.161], [10.95, 8.247, 3.306], [3.404, 3.064, 5.302], [12.123, 11.879, 2.247], [0.587, 6.267, 11.282], [8.303, 0.15, 12.506], [2.435, 2.951, 1.742], [1.845, 11.767, 2.298], [10.144, 13.188, 5.208], [13.835, 0.573, 0.543], [0.436, 8.931, 4.447]], "Si": [[13.389, 4.792, 5.87], [12.372, 8.307, 5.091], [0.046, 13.087, 2.291], [1.533, 2.589, 12.054], [4.619, 2.981, 7.235], [5.922, 3.658, 2.84], [13.952, 5.711, 2.736], [3.209, 6.57, 1.309], [7.027, 6.724, 1.161], [1.305, 6.854, 4.233], [11.593, 13.686, 3.571], [1.872, 1.488, 0.082], [0.367, 0.126, 9.168], [7.958, 4.517, 8.431], [0.837, 9.92, 10.899]]}}, "structure_relaxed_by_dft": {"cubic_cell_side_angstrom": 14.069, "positions_angstrom": {"Ge": [[11.194, 9.565, 12.925], [1.412, 5.036, 1.035], [10.878, 11.381, 11.234], [13.444, 10.699, 7.89], [5.134, 5.195, 1.128], [10.577, 7.283, 12.387], [7.512, 6.842, 9.149], [4.824, 7.187, 12.019], [10.843, 5.773, 0.286], [7.58, 2.792, 10.134], [3.696, 3.002, 10.933], [8.468, 11.71, 4.033], [9.015, 11.229, 9.534], [8.39, 6.622, 11.438], [9.429, 1.144, 10.494], [6.986, 7.816, 13.022], [6.724, 3.812, 6.514], [13.789, 1.905, 10.68], [3.253, 8.248, 13.6], [12.001, 4.324, 12.675], [0.405, 4.54, 12.939], [7.299, 10.252, 13.182], [7.263, 14.017, 7.271], [9.699, 13.732, 8.412], [6.875, 5.178, 4.465], [1.024, 8.293, 12.651], [8.541, 1.312, 3.335], [13.085, 2.794, 7.277], [6.573, 9.966, 7.248], [8.865, 5.119, 1.68], [12.389, 7.127, 1.689], [7.422, 7.583, 4.911], [5.442, 10.008, 9.437], [4.0, 10.551, 13.003], [7.216, 1.647, 5.448], [2.306, 12.013, 14.014]], "Sb": [[2.815, 10.847, 9.483], [10.469, 2.137, 7.018], [4.679, 0.481, 8.071], [4.935, 1.425, 3.904], [12.303, 12.691, 9.227], [0.256, 12.31, 12.26], [8.918, 8.907, 8.011], [12.024, 6.031, 10.562], [9.433, 10.652, 0.571], [5.116, 4.624, 12.606], [4.843, 7.385, 9.365], [2.446, 13.442, 10.628], [6.795, 11.723, 11.003], [5.536, 1.106, 10.722], [10.51, 13.013, 13.369], [7.945, 4.169, 12.366], [11.557, 1.755, 12.111], [13.398, 9.241, 0.386]], "Se": [[7.016, 8.4, 2.567], [13.043, 3.978, 3.815], [10.786, 1.489, 2.519], [3.44, 4.217, 8.861], [12.04, 6.573, 6.495], [5.307, 8.514, 5.927], [7.475, 13.413, 2.492], [11.829, 10.267, 6.182], [7.665, 2.808, 1.48], [13.443, 8.962, 9.541], [5.632, 11.065, 0.616], [3.595, 0.031, 0.039], [9.295, 4.926, 3.99], [13.724, 0.111, 4.31], [1.5, 5.701, 6.185], [10.199, 4.445, 8.327], [3.441, 7.31, 3.439], [13.806, 3.838, 9.28], [1.658, 10.95, 7.166], [6.635, 12.026, 5.883], [0.778, 1.078, 7.211], [11.033, 8.314, 3.3], [3.347, 3.008, 5.317], [12.127, 11.918, 2.278], [0.67, 6.319, 11.278], [8.352, 0.123, 12.482], [2.394, 2.957, 1.758], [1.813, 11.823, 2.307], [10.141, 13.215, 5.272], [13.844, 0.579, 0.556], [0.503, 8.964, 4.474]], "Si": [[13.462, 4.827, 5.9], [12.471, 8.358, 5.086], [0.003, 13.139, 2.315], [1.538, 2.615, 12.116], [4.587, 2.974, 7.249], [5.892, 3.629, 2.791], [14.008, 5.734, 2.754], [3.229, 6.584, 1.27], [7.058, 6.691, 1.109], [1.346, 6.873, 4.229], [11.579, 13.724, 3.618], [1.86, 1.483, 0.1], [0.368, 0.11, 9.228], [7.913, 4.51, 8.449], [0.807, 10.014, 10.993]]}}, "run_times": ["melt and quench on a learned NEP in LAMMPS, and an anneal on PET-MAD-S 1.6, 6 runs (100 atoms): 1,288 to 1,555 s each on 4 vCPUs (AMD EPYC).", "r²SCAN+rVV10 relaxation in VASP, 6 runs (100 atoms): 268 to 971 s each on 16 vCPUs (AMD EPYC, Intel Xeon).", "r²SCAN response to a field in VASP, 4 runs (100 atoms): 1,477 to 7,176 s each on 16 vCPUs (AMD EPYC, Intel Xeon).", "r²SCAN+rVV10 force constants in VASP, 4 runs (100 atoms): 368 to 958 s each on 16 vCPUs (AMD EPYC, Intel Xeon).", "r²SCAN+rVV10 elastic constants in VASP, 6 runs (100 atoms): 667 to 1,630 s each on 16 vCPUs (AMD EPYC, Intel Xeon).", "HSE06 levels in VASP, 4 runs (100 atoms): 123 to 240 s each on 16 vCPUs (AMD EPYC, Intel Xeon).", "r²SCAN optical spectrum in VASP, 4 runs (100 atoms): 398 to 527 s each on 16 vCPUs (AMD EPYC, Intel Xeon)."]}